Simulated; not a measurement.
{"formula": "Cu2SO4", "space_group": "Fddd", "property": "Seebeck coefficient against doping and temperature", "of": {"carriers": "electrons"}, "method": {"name": "Boltzmann equation at a constant relaxation time, on r²SCAN's bands with spin–orbit coupling and without rVV10", "program": "The DFT code and BoltzTraP2 26.3.1"}, "notes": ["BoltzTraP2 interpolated the bands from 198 k-points that symmetry leaves distinct, and misses further points near the edges by about 1 meV.", "Each mass is that of one parabolic band with as many electrons and the same conductivity or Seebeck coefficient.", "The values without an axis are for grains of all orientations side by side.", "While one sign of carrier conducts, the coefficient depends on how the relaxation time changes with energy, and not on its length. The second set of values has scattering in proportion to the density of states, which in doped crystals missed measurements by more, nearly always falling short, and sometimes had the wrong sign.", "The highest power factor is sought among the dopings of 10¹⁷ to 10²¹ per cm³ that give the coefficient the carriers' own sign, and leave the Fermi level within 0.5 eV of the gap.", "Doping only moves the Fermi level in the static crystal's bands, which is crude at 10²¹ per cm³. Phonon drag and polarons are left out, and whether the crystal can be so doped or so heated isn't calculated.", "The remaining notes are on the crystal's structure and ground state.", "r²SCAN binds monovalent Cu in oxides too weakly against divalent Cu and the metal, by about 0.1 eV for each Cu atom in our test against measurement. So it makes Cu₂O unstable against CuO and Cu, though the real one is stable.", "r²SCAN+rVV10 puts Cu's and Ag's filled d levels too high, so such a compound's gap is typically 0.8 to 1.5 eV too narrow, and can close."], "caution": "Some of these results are doubtful; see the notes after them.", "values": {"net_doping_per_cm3": [1e+18, 1e+19, 1e+20, 1e+21], "seebeck_coefficient_microvolt_per_K": {"300 K": [-482, -287, -116, -29], "600 K": [-573, -376, -188, -55], "900 K": [-626, -429, -236, -80]}, "seebeck_coefficient_with_scattering_by_density_of_states_microvolt_per_K": {"300 K": [-432, -239, -82, -13], "600 K": [-523, -326, -144, -26], "900 K": [-574, -377, -187, -41]}, "seebeck_coefficient_by_axis_microvolt_per_K": {"a": {"300 K": [-482, -287, -116, -29], "600 K": [-573, -376, -188, -58], "900 K": [-627, -429, -237, -85]}, "b": {"300 K": [-482, -287, -115, -28], "600 K": [-573, -375, -188, -56], "900 K": [-626, -428, -236, -81]}, "c": {"300 K": [-483, -288, -116, -30], "600 K": [-574, -377, -190, -51], "900 K": [-627, -430, -237, -74]}}, "conductivity_over_relaxation_time_1e18_per_ohm_m_s": {"300 K": [0.033, 0.33, 3.2, 28], "600 K": [0.032, 0.32, 3.1, 27], "900 K": [0.03, 0.3, 3.0, 26]}, "conductivity_over_relaxation_time_by_axis_1e18_per_ohm_m_s": {"a": {"300 K": [0.022, 0.22, 2.2, 18], "600 K": [0.021, 0.21, 2.1, 18], "900 K": [0.021, 0.21, 2.0, 18]}, "b": {"300 K": [0.054, 0.54, 5.3, 44], "600 K": [0.052, 0.52, 5.1, 44], "900 K": [0.05, 0.5, 4.9, 42]}, "c": {"300 K": [0.022, 0.22, 2.2, 20], "600 K": [0.021, 0.21, 2.1, 19], "900 K": [0.021, 0.21, 2.0, 18]}}, "undoped_seebeck_coefficient_microvolt_per_K": {"900 K": -613}, "undoped_seebeck_coefficient_with_scattering_by_density_of_states_microvolt_per_K": {"900 K": -884}, "undoped_seebeck_coefficient_by_axis_microvolt_per_K": {"a": {"900 K": -281}, "b": {"900 K": -804}, "c": {"900 K": -600}}, "undoped_conductivity_over_relaxation_time_1e18_per_ohm_m_s": {"900 K": 0.00075}, "undoped_conductivity_over_relaxation_time_by_axis_1e18_per_ohm_m_s": {"a": {"900 K": 0.00062}, "b": {"900 K": 0.0011}, "c": {"900 K": 0.00052}}, "undoped_carriers_of_each_sign_per_cm3": {"900 K": 2.1e+16}, "fermi_level_above_the_conduction_band_bottom_eV": {"300 K": [-0.08, -0.02, 0.08, 0.36], "600 K": [-0.21, -0.09, 0.05, 0.35], "900 K": [-0.37, -0.19, 0.01, 0.34]}, "conductivity_mass_in_electron_masses": {"300 K": [0.85, 0.86, 0.88, 1.0], "600 K": [0.89, 0.89, 0.91, 1.0], "900 K": [0.93, 0.93, 0.94, 1.1]}, "seebeck_mass_in_electron_masses": {"300 K": [0.92, 0.92, 0.93, 0.96], "600 K": [0.93, 0.93, 0.93, 0.93], "900 K": [0.93, 0.94, 0.94, 0.93]}, "highest_power_factor_over_relaxation_time_1e10_W_per_m_K2_s": {"300 K": 4.3, "600 K": 12, "900 K": 21}, "doping_at_that_power_factor_per_cm3": {"300 K": 8e+19, "600 K": 2e+20, "900 K": 4e+20}, "seebeck_coefficient_at_that_power_factor_microvolt_per_K": {"300 K": -130, "600 K": -137, "900 K": -142}, "gap_of_these_bands_eV": 1.58}, "structure": {"origin_choice": 2, "cell": {"a": 4.298, "b": 10.918, "c": 14.479}, "sites": [["Cu", "16g", 0.125, 0.125, 0.4303], ["S", "8a", 0.125, 0.125, 0.125], ["O", "32h", 0.0709, 0.2971, 0.4355]], "relaxed_in": "r²SCAN+rVV10", "starting_structure": "a calculated one from the Materials Project"}, "ground_state": {"method": "r²SCAN+rVV10", "program": "dft", "energy_above_hull_meV_per_atom": 86, "magnetic_order": "none"}, "notes_on_the_results": {"notes": ["The bands have a gap of 1.58 eV, against a gap of 1.59 eV without spin–orbit coupling.", "Within 0.3 eV of their bottom, the conduction bands have minima at Γ (one valley).", "The undoped values hang on the gap, and the coefficient above all on the assumption that electrons and holes have the same relaxation time. At 900 K they hold only for a perfect crystal, since a real one's defects can outnumber so few carriers. At 900 K the coefficient can be tens of μV/K off, since the sums count no state over 18 kT from the Fermi level. At 300 and 600 K the gap is too wide for the sums to give them."], "on_the_method": {"known_error": "In our only tests with gaps over 1 eV in r²SCAN, on three oxides and TiCoSb, whose gaps reach 2.2 eV, it fell short of all 14 measured coefficients, typically by a third."}}, "run_times": {"this_property": ["r²SCAN single point, 2 runs (14 atoms): 10 s (81 k-points) and 18 s (240 k-points) on 4 vCPUs (AMD EPYC).", "r²SCAN single point with band energies (14 atoms, 81 k-points, bands at 95 k-points): 8 s on 16 vCPUs (AMD EPYC).", "r²SCAN single point with band energies, 2 runs (14 atoms, 81 k-points): 9 s (bands at 7 k-points) and 12 s (bands at 21 k-points) on 4 vCPUs (AMD EPYC).", "r²SCAN+SOC single point with band energies, 3 runs (14 atoms, 81 k-points): from 14 s (bands at 31 k-points) to 36 s (bands at 148 k-points) on 16 vCPUs (AMD EPYC), summing to 86 s.", "BoltzTraP2, band interpolation and Boltzmann transport (14 atoms, 10 bands, 198 irreducible k-points): 5 s on 4 vCPUs (AMD EPYC).", "BoltzTraP2, band interpolation and search for valleys (14 atoms, 10 bands, 198 irreducible k-points): 2 s on 4 vCPUs (AMD EPYC).", "Together these used 29 vCPU-minutes."]}}